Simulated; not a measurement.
{"formula": "Sr4Ca4Co5Fe3O24", "space_group": "P1", "property": "Bader charges", "method": {"name": "r²SCAN+U (U = 2.3 eV on Co and 2.5 eV on Fe), with Bader's analysis of the density", "program": "our DFT code", "known_error": "In our tests on over 100 crystals, our DFT code's and VASP's mean charges of an element differed by 0.01 e in the median, and by about 0.3 e at most, in perchlorates, where our DFT code's match a calculation with all the electrons."}, "notes": ["Sites are numbered by element in the order of the structure's list, and are given only where an element's atoms differ by 0.05 e or more.", "A Bader charge is not an oxidation state: in a salt it's usually smaller, and in an alloy it also counts how the atoms share the space.", "Our own script averages the atoms' charges, and gives any maximum of the density on a bond between two like atoms of a non-metal or metalloid to those atoms.", "Electrons between the atoms, as in an electride, count as an atom's unless the density has a maximum there.", "The remaining notes are on the crystal's structure and ground state.", "r²SCAN+U can choose the wrong magnetic order, or give one to a crystal that really has none."], "caution": "The crystal's structure or ground state is in some doubt; see the notes after the results.", "structure": {"cell": {"a": 7.595, "b": 7.602, "c": 7.672, "alpha": 89.85, "beta": 90.08, "gamma": 90.21}, "sites": [["Sr", "1a", 0, 0, 0], ["Sr", "1a", 0.0016, 0.4947, 0.0065], ["Sr", "1a", -0.0003, 0.4994, 0.5112], ["Sr", "1a", 0.4987, 1.011, 0.4915], ["Ca", "1a", 0.5026, 0.0152, -0.0197], ["Ca", "1a", 0.5002, 0.5051, -0.0064], ["Ca", "1a", 0.5011, 0.5101, 0.4915], ["Ca", "1a", 0.9987, 0.0021, 0.5046], ["Co", "1a", 0.2508, 0.7556, 0.2487], ["Co", "1a", 0.2527, 0.254, 0.7488], ["Co", "1a", 0.253, 0.7528, 0.7485], ["Co", "1a", 0.7479, 0.2543, 0.7487], ["Co", "1a", 0.7482, 0.7532, 0.7483], ["Fe", "1a", 0.2528, 0.2536, 0.2497], ["Fe", "1a", 0.7463, 0.7547, 0.2481], ["Fe", "1a", 0.7477, 0.2533, 0.2493], ["O", "1a", -0.0001, 0.2261, 0.7125], ["O", "1a", 0.0153, 0.7272, 0.2466], ["O", "1a", 0.2537, 0.7383, 0.5172], ["O", "1a", 0.2735, 0.0196, 0.7362], ["O", "1a", 0.2143, 1.009, 0.2805], ["O", "1a", 0.2861, 0.2809, 0.4918], ["O", "1a", 0.2567, 0.7684, 0.9792], ["O", "1a", 0.2898, 0.5002, 0.2271], ["O", "1a", 0.2275, 0.2343, 1.0084], ["O", "1a", 0.2321, 0.4872, 0.7664], ["O", "1a", 0.4838, 0.7858, 0.2456], ["O", "1a", 0.5006, 0.2748, 0.7929], ["O", "1a", 0.5006, 0.2142, 0.2175], ["O", "1a", 0.5128, 0.7268, 0.7476], ["O", "1a", 0.7728, 0.2333, 0.0085], ["O", "1a", 0.7142, 0.5051, 0.2246], ["O", "1a", 0.7407, 0.7767, 0.0075], ["O", "1a", 0.7701, 0.4868, 0.7671], ["O", "1a", 0.7146, 0.2806, 0.4907], ["O", "1a", 0.7256, 0.0194, 0.7353], ["O", "1a", 0.744, 0.731, 0.4884], ["O", "1a", 0.7816, 1.0028, 0.2789], ["O", "1a", 0.9863, 0.7738, 0.7438], ["O", "1a", 0.9992, 0.2819, 0.2731]], "relaxed_in": "r²SCAN+U (U = 2.3 eV on Co and 2.5 eV on Fe)", "starting_structure": "a calculated one from the Materials Project"}, "values": {"mean_charges_e": {"Sr": 1.63, "Ca": 1.63, "Co": 1.75, "Fe": 1.96, "O": -1.15}, "charges_of_unlike_sites_e": {"O1": -1.16, "O2": -1.15, "O3": -1.13, "O4": -1.13, "O5": -1.16, "O6": -1.16, "O7": -1.12, "O8": -1.17, "O9": -1.15, "O10": -1.12, "O11": -1.12, "O12": -1.13, "O13": -1.15, "O14": -1.13, "O15": -1.16, "O16": -1.19, "O17": -1.19, "O18": -1.12, "O19": -1.17, "O20": -1.13, "O21": -1.19, "O22": -1.18, "O23": -1.16, "O24": -1.18}, "mean_basin_volumes_Å3": {"Sr": 14.7, "Ca": 11.6, "Co": 6.9, "Fe": 6.6, "O": 11.8}}, "ground_state": {"method": "r²SCAN+U", "program": "our DFT code", "energy_above_hull_meV_per_atom": 73, "magnetic_order": "ferromagnetic"}, "notes_on_the_results": {"notes": ["The remaining notes are on the crystal's structure and ground state.", "Started from a learned potential's guess instead, DFT relaxes the crystal into another form, with space group P1 and 11.07 Å³ per atom, which is 4 meV per atom lower.", "The crystal comes out as a metal with its U, which suits insulators: a U favours moments, and an order of charges or orbitals that would open a gap can be missed."]}, "run_times": {"this_property": ["Our DFT code, r²SCAN+U single point with Bader charges (40 atoms, 240 k-points, spin-polarised): 6.0 min on 32 vCPUs (AMD EPYC)."]}}